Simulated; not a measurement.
{"material": "amorphous Y₂O₃", "defect": "Lu in place of Y", "method": "These results are calculated by density functional theory, in the hybrid HSE06 unless a key names another functional. The film is modelled by 6 periodic cells, with no surface, which were chosen from 12 for a low energy and a wide gap. First the learned potential PET-MAD-S 1.6 quenched them from the melt at about 600 K/ps, with springs to keep hot anions from pairing. r²SCAN then aged each by keeping whichever of over 100 local disturbances lowered it, and r²SCAN+rVV10 relaxed it to zero stress. Plain r²SCAN then relaxed its atoms once more. Each site is a random Y atom of a cell. The film only relaxes about the defect, and isn't melted or annealed with it, so an impurity that was there during growth may be bonded otherwise. Our plane-wave PAW DFT code relaxed each charge at fixed volume and spin, first in r²SCAN (500 eV) from distorted starts and from the neighbouring charges' structures, and then in HSE06 (450 eV) from the best of those, at the k-point (¼, ¼, ¼), with Γ too for the band edges. Spin–orbit coupling and zero-point motion are left out. Charged cells have Kumagai and Oba's correction, and vertical levels that of Gake et al., both in our own code, with the film's dielectric constants from perturbation theory in r²SCAN, at Γ in one to three of its cells.", "known_error": "In our tests, mostly on vacancies, H and main-group guests in oxides and nitrides, a site's thermodynamic level in HSE06 moved by 0.05 eV in VASP at the same structures (root mean square), by 0.2 in a cell four times as large, and by 0.2 with 60% more starts, which moved a mean of six sites by 0.1. Most hardly moved, and a few by 1 eV or more. Those starts moved HSE06's vertical levels by 0.4 eV, and formation energies in both HSE06 and r²SCAN by 0.2, apart from two sites in Si₃N₄. Where we compared them, HSE06's gaps of such cells lay from about 1.5 eV under measured ones (SiO₂ and AlN) to about 1 over (Nb₂O₅), so whether a level near an edge is in a real film's gap isn't settled.", "check_against_measurements": "In HSE06, eleven vertical levels in amorphous oxides were 0.9 eV from measured absorption, photoemission and detrapping energies (root mean square), which misses our bar of 0.6, though an absorption also has the attraction that these leave out. The error in a change was 1.2 eV, against 2.1 for predicting none. HSE06's thermodynamic levels in two silicate glasses failed against redox potentials in melts: under 80% of pairs were in order, and changes were worse than predicting none. A melt compensates each charge and these cells don't, and the errors follow the defect's charge, by about 1 eV for each unit.", "definitions": "A level is the Fermi level at which two relaxed charges are equal in energy, whatever barrier lies between them. A vertical level keeps the atoms of its first charge, and has no attraction between electron and hole. Each method's edges are its own highest filled and lowest empty levels of the same cell with nothing added. They can be tail states, and they and the film's own traps can lie on the miscoordinated atoms that a fast quench leaves. U is the level at which a charge gains an electron less that at which it loses one. It is given only at sites where every carrier is on or beside the defect, and the spin on the Lu changes in both steps with no bond between anions made or broken, so its mean needn't be the difference of the mean levels. A carrier counts as spread if under about half of it lies in a sphere of 15 atoms' volume. So small a cell can't hold a shallow, hydrogen-like state. A state with no unpaired electron is spin-restricted. Each method has its own state of each charge, which is the lowest that it found, except that one with a spread carrier has to be 0.7 eV lower to count, and one with a carrier trapped elsewhere 0.5 eV. Charges that weren't tried can be lower, as the film itself can trap further carriers. A bond is any contact within 0.45 Å of the covalent radii's sum that no third atom bridges at over 80°. Formation energies have the Fermi level at the method's own valence edge, and exchange atoms with hcp Lu and hcp Y. They leave out what the glass itself gained, where undoing the defect shows a gain. If the Lu held all the change, its formal valence would be the charge plus 3. An atom's spin or share is that in its Voronoi cell.", "charges_tried": ["+1", "0", "−1"], "site": "1 of 6", "place_angstrom": [7.77, 1.39, 4.68], "bonds_of_the_Y_that_was_there_in_r2scan": "O at 2.14, O at 2.25, O at 2.28, O at 2.29, O at 2.36, O at 2.40 Å", "the_host_cells_atoms_by_number_of_bonds_in_r2scan": {"O": {"3": 5, "4": 50, "5": 8}, "Y": {"5": 7, "6": 25, "7": 10}}, "structure_before_relaxing_made_from_the_r2scan_host": {"lattice_angstrom": [[11.447, -0.63, -0.244], [-0.638, 11.466, -0.022], [-0.244, -0.023, 11.673]], "positions_angstrom": {"O1": [-1.3, 8.05, 9.41], "O2": [4.0, 6.81, 1.07], "O3": [8.8, 2.86, 5.85], "O4": [5.78, 7.63, 10.73], "O5": [1.81, 8.59, 10.9], "O6": [0.43, 0.44, 5.36], "O7": [6.65, 5.48, 5.06], "O8": [5.07, 10.52, 9.45], "O9": [8.83, 3.55, 8.6], "O10": [-0.7, 9.16, 1.56], "O11": [3.19, 5.46, 10.07], "O12": [2.24, 10.98, 5.9], "O13": [8.28, -0.29, 6.14], "O14": [6.26, 0.09, 3.66], "O15": [3.52, 0.38, 0.17], "O16": [0.03, 3.44, 5.48], "O17": [-0.06, -0.43, 8.0], "O18": [3.64, 8.21, 5.31], "O19": [1.57, 3.21, 3.0], "O20": [1.84, 8.87, 2.62], "O21": [0.8, 0.23, 2.47], "O22": [4.72, 2.77, 2.0], "O23": [3.01, 5.08, 6.77], "O24": [7.94, 8.95, 0.89], "O25": [8.37, 0.71, 9.54], "O26": [5.53, 4.9, 7.53], "O27": [2.99, 2.26, 8.83], "O28": [9.39, 0.52, 3.33], "O29": [6.64, 1.1, 11.92], "O30": [5.51, 8.12, 3.34], "O31": [0.7, 2.22, -0.08], "O32": [1.08, 6.11, 1.84], "O33": [-0.35, 8.97, 4.67], "O34": [5.81, 2.56, 5.43], "O35": [0.27, 5.18, 10.81], "O36": [4.89, 10.85, 6.35], "O37": [9.27, 5.97, 3.02], "O38": [9.59, -0.06, 0.45], "O39": [6.35, 5.49, 1.85], "O40": [11.61, 1.63, 8.48], "O41": [9.11, 3.28, -0.02], "O42": [0.09, 5.55, 8.01], "O43": [2.23, 10.83, 8.69], "O44": [5.15, 9.82, 0.6], "O45": [5.81, 1.82, 8.56], "O46": [5.98, 4.23, 10.79], "O47": [6.59, 8.0, 6.32], "O48": [10.36, 3.0, 2.43], "O49": [-0.21, 10.53, -0.76], "O50": [1.36, 8.22, 7.58], "O51": [3.91, 5.42, 4.12], "O52": [2.92, 2.34, 5.83], "O53": [8.22, 9.22, 4.02], "O54": [7.69, 6.01, 8.68], "O55": [8.14, 9.51, 9.65], "O56": [3.49, 0.3, 3.05], "O57": [7.76, 3.11, 3.06], "O58": [9.33, 6.18, -0.13], "O59": [0.42, 6.11, 4.71], "O60": [4.09, 7.62, 8.34], "O61": [9.28, 5.51, 5.91], "O62": [2.62, 3.92, 0.46], "O63": [9.37, 8.07, 6.42], "Y64": [1.16, 10.48, 4.11], "Y65": [1.22, 10.2, 0.86], "Y66": [0.34, 4.14, 1.16], "Y67": [1.62, 0.89, 7.28], "Y68": [4.86, 6.48, 6.02], "Y69": [3.28, 9.46, 7.07], "Y70": [6.36, 11.52, 7.91], "Y71": [11.13, 6.74, 6.16], "Y72": [5.57, 5.92, 9.46], "Y73": [9.8, 5.29, 9.64], "Y74": [4.41, 0.82, 4.96], "Y75": [7.59, 4.46, 6.9], "Y76": [2.62, 1.95, 1.62], "Y77": [8.35, 4.93, 1.28], "Y78": [1.99, 4.41, 4.89], "Y79": [5.32, 0.27, 1.66], "Y80": [4.69, 4.58, 0.61], "Y81": [-2.12, 10.66, 2.46], "Y82": [8.75, 1.7, 1.48], "Y83": [0.02, 1.93, 3.84], "Y84": [0.39, 9.52, 9.13], "Y85": [10.55, 3.02, 7.24], "Y86": [8.13, 7.09, 4.72], "Y87": [9.85, 4.14, 4.25], "Y88": [2.1, 6.53, 0.02], "Y89": [10.53, 0.22, 10.05], "Y90": [3.43, 7.42, 3.22], "Y91": [7.4, 2.61, 10.11], "Y92": [9.57, 10.1, 5.76], "Y93": [6.12, 7.79, 1.3], "Y94": [7.08, 10.56, -0.57], "Y95": [2.21, 6.3, 8.28], "Y96": [4.32, 3.16, 7.29], "Y97": [4.16, 0.7, 9.82], "Y98": [1.54, 3.42, 10.1], "Y99": [4.05, 8.82, 10.4], "Y100": [8.08, 8.0, 8.1], "Y101": [6.09, 9.63, 4.83], "Y102": [5.78, 4.07, 3.63], "Y103": [9.33, 8.27, 11.15], "Y104": [-0.12, 7.55, 2.96], "Lu105": [7.77, 1.39, 4.68]}}, "gap_in_hse06_ev": 5.4, "gap_in_r2scan_ev": 4.39, "levels": [{"charges": "+1/0", "above_valence_edge_in_hse06_ev": 0.99, "below_conduction_edge_in_hse06_ev": 4.42, "above_valence_edge_in_r2scan_ev": 0.39, "notes_on_hse06": ["Here a carrier lies mainly on the film's atoms beyond the defect's first neighbours at charge +1, in a trap that the film has anyway or that the defect made."]}, {"charges": "0/−1", "above_valence_edge_in_hse06_ev": 4.69, "below_conduction_edge_in_hse06_ev": 0.72, "above_valence_edge_in_r2scan_ev": 3.81, "notes_on_hse06": ["Here a carrier lies mainly on the film's atoms beyond the defect's first neighbours at charge −1, in a trap that the film has anyway or that the defect made."]}], "states_in_hse06": [{"charge": "+1", "unpaired_electrons": 1, "carriers": "some trapped elsewhere in the film", "lowest_of_the_charges_tried_at_fermi_levels": "below 0.99 eV", "formation_energy_in_r2scan_ev": -0.42, "correction_included_in_hse06_ev": 0.13, "bonds_of_the_added_Lu": "O at 2.12, O at 2.19, O at 2.27, O at 2.29, O at 2.29, O at 2.42 Å", "atoms_with_most_spin": [{"atom": "O18", "spin": 0.53, "from_the_added_atom_angstrom": 5.8, "bonds": "Y at 2.27, Y at 2.29, Y at 2.38, Y at 2.81 Å"}, {"atom": "O30", "spin": 0.44, "from_the_added_atom_angstrom": 5.2, "bonds": "Y at 2.22, Y at 2.25, Y at 2.29, Y at 2.82 Å"}], "other_minima": [{"uncorrected_energy_over_this_in_hse06_ev": 0.36, "unpaired_electrons": 1}, {"uncorrected_energy_over_this_in_hse06_ev": 0.54, "unpaired_electrons": 1}], "unpaired_electrons_tried_in_either_method": [1], "starts": {"HSE06": 3, "r²SCAN": 8}, "largest_force_ev_per_angstrom": 0.043, "relaxed_positions_of_atoms_that_moved_over_0.15_angstrom": {"O1": [-1.28, 8.1, 9.26], "O2": [3.82, 6.82, 1.25], "O3": [8.75, 2.7, 5.88], "O4": [5.54, 7.37, 11.09], "O6": [0.5, 0.61, 5.36], "O7": [6.76, 5.35, 5.0], "O10": [-0.76, 9.16, 1.32], "O13": [8.28, -0.5, 6.11], "O16": [-0.05, 3.64, 5.35], "O17": [-0.02, -0.54, 7.78], "O20": [1.7, 8.97, 2.61], "O21": [0.9, 0.35, 2.34], "O24": [7.86, 8.89, 0.75], "O28": [9.39, 0.38, 3.42], "O30": [5.0, 8.04, 3.64], "O33": [-0.83, 9.55, 4.09], "O37": [9.28, 5.85, 2.92], "O46": [6.17, 4.38, 10.87], "O47": [6.68, 7.87, 6.2], "O49": [-0.28, 10.62, -0.91], "O53": [7.69, 8.85, 3.55], "O54": [7.76, 6.09, 8.56], "O55": [7.82, 9.42, 9.45], "O56": [3.52, 0.46, 3.11], "O57": [7.74, 2.91, 3.16], "O58": [9.29, 6.23, -0.32], "O59": [0.92, 6.61, 4.65], "O61": [9.4, 5.33, 5.87], "O63": [9.53, 7.99, 6.12], "Y64": [1.15, 10.63, 4.0], "Y68": [4.95, 6.35, 5.89], "Y70": [6.43, 11.35, 8.0], "Y71": [11.23, 6.52, 6.21], "Y72": [5.74, 6.02, 9.45], "Y77": [8.2, 5.04, 0.99], "Y80": [4.68, 4.77, 0.57], "Y81": [-2.21, 10.51, 2.45], "Y87": [9.55, 3.95, 4.12], "Y89": [10.55, 0.4, 10.18], "Y90": [2.94, 7.19, 3.29], "Y92": [9.69, 10.13, 5.63], "Y93": [6.0, 7.9, 1.58], "Y95": [2.36, 6.33, 8.29], "Y100": [8.23, 8.03, 7.86], "Y103": [9.22, 8.33, 10.98], "Y104": [-0.25, 7.69, 2.86], "Lu105": [7.75, 1.24, 4.73]}}, {"charge": "0", "unpaired_electrons": 0, "lowest_of_the_charges_tried_at_fermi_levels": "above 0.99 eV and below 4.69 eV", "formation_energy_in_r2scan_ev": -0.03, "bonds_of_the_added_Lu": "O at 2.12, O at 2.22, O at 2.25, O at 2.27, O at 2.31, O at 2.35 Å", "unpaired_electrons_tried_in_either_method": [0], "starts": {"HSE06": 1, "r²SCAN": 8}, "largest_force_ev_per_angstrom": 0.027, "relaxed_positions_of_atoms_that_moved_over_0.15_angstrom": {"O46": [5.87, 4.17, 10.7]}}, {"charge": "−1", "unpaired_electrons": 1, "carriers": "some trapped elsewhere in the film", "lowest_of_the_charges_tried_at_fermi_levels": "above 4.69 eV", "formation_energy_in_r2scan_ev": 3.79, "correction_included_in_hse06_ev": 0.03, "bonds_of_the_added_Lu": "O at 2.12, O at 2.22, O at 2.26, O at 2.26, O at 2.31, O at 2.35 Å", "atoms_with_most_spin": [{"atom": "Y97", "spin": 0.22, "from_the_added_atom_angstrom": 6.4, "bonds": "O at 2.19, O at 2.21, O at 2.29, O at 2.32, O at 2.38 Å"}, {"atom": "Y98", "spin": 0.16, "from_the_added_atom_angstrom": 7.6, "bonds": "O at 2.21, O at 2.27, O at 2.31, O at 2.31, O at 2.32, O at 2.53 Å"}, {"atom": "Y80", "spin": 0.14, "from_the_added_atom_angstrom": 6.0, "bonds": "O at 2.19, O at 2.23, O at 2.24, O at 2.30, O at 2.46, O at 2.66 Å"}], "other_minima": [{"uncorrected_energy_over_this_in_hse06_ev": 0.45, "unpaired_electrons": 1}], "unpaired_electrons_tried_in_either_method": [1], "starts": {"HSE06": 2, "r²SCAN": 8}, "largest_force_ev_per_angstrom": 0.027, "relaxed_positions_of_atoms_that_moved_over_0.15_angstrom": {"O15": [3.51, 0.18, 0.22], "O27": [2.95, 2.18, 8.67], "O32": [0.86, 6.13, 1.72], "O46": [6.23, 4.38, 10.91], "O62": [2.54, 4.11, 0.58], "Y98": [1.7, 3.37, 10.14]}}]}